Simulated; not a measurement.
{"series": "recombinative desorption, as the cover of the other sites changes (reaction: I* + H* → HI(g); crystal: Si; face: (001)-2×1; at neighbouring atoms of two dimers in one row (Si–I and Ge–H))", "what_changes": "the cover of the other sites", "about": "These values are gathered from the members' own records, and the series may have further members that aren't given here. A pair of members is compared in the methods that have both. The methods disagree on it if two put it in opposite orders, each by more than any stated margin, and it's otherwise too close to tell if one is within that margin. Signs are counted likewise. A percentage is null where the mean size is within the margin. Agreement between methods doesn't show that they're right.", "quantities": [{"quantity": "the largest rise on the whole way from the reactants to the products, any desorption included, in eV", "methods_and_checks": ["Plane-wave PAW DFT on slabs in VASP 6.6.1, with no zero-point terms. A learned potential proposed the structures, r²SCAN+rVV10 converged them, and any other method is a single point on those. This sort of step missed our check against measurements. Against 6 measured barriers to the desorption of H₂ from Si, Ge and diamond, and of HCl and HBr from Ge, with zero-point terms added and the lowest of our mechanisms for each, r²SCAN+rVV10 was off by 0.33 eV on average (15% of their mean size), and too high in 4. On the same structures the error was 0.34 eV (15%) in HSE06-D3(BJ), 0.43 eV (19%) in rev-vdW-DF2, 0.49 eV (21%) in RPBE. Of 8 differences over 0.3 eV between those cases, r²SCAN+rVV10 had the right sign in 8, and was off by 0.63 eV (39%) on average. Most of the references rest on desorption peaks with an assumed prefactor, and are uncertain by about 15%. The largest misses, on diamond, are each for one mechanism. These checks, and any counts of repeated searches, are from calculations in our DFT code, another code. On our DFT code's structures for 81 cases, VASP's barriers and energies differed from that code's by a mean 0.016 eV in r²SCAN+rVV10 (1.4% of their mean size), by 0.009 eV or less in HSE06-D3(BJ) and RPBE (under 1%), and by 0.031 eV in rev-vdW-DF2 (3%). In the 38 quickest of 64 cases that were repeated whole, r²SCAN+rVV10's values differed by a median 0.013 eV (1%). But three of those searches ended with another path or site, and had values up to fourfold, or 1.5 eV, apart. RPBE has no dispersion term, so can put a state that dispersion binds, as it does a large adsorbed molecule, far too high. The methods' agreement is therefore also counted without it."], "members": [{"member": "H", "note": "No saddle was found.", "r²SCAN+rVV10": 2.97, "HSE06-D3(BJ)": 3.1, "rev-vdW-DF2": 2.9, "RPBE": 2.43}, {"member": "none", "note": "No saddle was found. Its own record lists a doubt.", "r²SCAN+rVV10": 2.46, "HSE06-D3(BJ)": 2.51, "rev-vdW-DF2": 1.99, "RPBE": 1.54}], "agreement": {"margin": 0.03, "all methods but RPBE": {"on_each_member's_sign": {"agree": 2, "disagree": 0}, "on_each_pair's_order": {"agree": 1, "disagree": 0}}, "all methods": {"on_each_member's_sign": {"agree": 2, "disagree": 0}, "on_each_pair's_order": {"agree": 1, "disagree": 0}}, "HSE06-D3(BJ) against r²SCAN+rVV10": {"on_each_member's_sign": {"agree": 2, "disagree": 0}, "on_each_pair's_order": {"agree": 1, "disagree": 0}, "mean_difference": 0.09, "mean_absolute_difference_as_percent_of_the_mean_size": 3.3, "mean_absolute_difference_in_changes_between_members_as_percent_of_their_mean_size": 15.7}, "rev-vdW-DF2 against r²SCAN+rVV10": {"on_each_member's_sign": {"agree": 2, "disagree": 0}, "on_each_pair's_order": {"agree": 1, "disagree": 0}, "mean_difference": -0.27, "mean_absolute_difference_as_percent_of_the_mean_size": 9.9, "mean_absolute_difference_in_changes_between_members_as_percent_of_their_mean_size": 78.4}, "RPBE against r²SCAN+rVV10": {"on_each_member's_sign": {"agree": 2, "disagree": 0}, "on_each_pair's_order": {"agree": 1, "disagree": 0}, "mean_difference": -0.73, "mean_absolute_difference_as_percent_of_the_mean_size": 26.9, "mean_absolute_difference_in_changes_between_members_as_percent_of_their_mean_size": 74.5}}}, {"quantity": "the reaction energy, in eV", "methods_and_checks": ["Plane-wave PAW DFT on slabs in VASP 6.6.1, with no zero-point terms. A learned potential proposed the structures, r²SCAN+rVV10 converged them, and any other method is a single point on those. This sort of step missed our check against measurements. Against 6 measured barriers to the desorption of H₂ from Si, Ge and diamond, and of HCl and HBr from Ge, with zero-point terms added and the lowest of our mechanisms for each, r²SCAN+rVV10 was off by 0.33 eV on average (15% of their mean size), and too high in 4. On the same structures the error was 0.34 eV (15%) in HSE06-D3(BJ), 0.43 eV (19%) in rev-vdW-DF2, 0.49 eV (21%) in RPBE. Of 8 differences over 0.3 eV between those cases, r²SCAN+rVV10 had the right sign in 8, and was off by 0.63 eV (39%) on average. Most of the references rest on desorption peaks with an assumed prefactor, and are uncertain by about 15%. The largest misses, on diamond, are each for one mechanism. These checks, and any counts of repeated searches, are from calculations in our DFT code, another code. On our DFT code's structures for 81 cases, VASP's barriers and energies differed from that code's by a mean 0.016 eV in r²SCAN+rVV10 (1.4% of their mean size), by 0.009 eV or less in HSE06-D3(BJ) and RPBE (under 1%), and by 0.031 eV in rev-vdW-DF2 (3%). In the 38 quickest of 64 cases that were repeated whole, r²SCAN+rVV10's values differed by a median 0.013 eV (1%). But three of those searches ended with another path or site, and had values up to fourfold, or 1.5 eV, apart. RPBE has no dispersion term, so can put a state that dispersion binds, as it does a large adsorbed molecule, far too high. The methods' agreement is therefore also counted without it."], "members": [{"member": "H", "r²SCAN+rVV10": 2.97, "HSE06-D3(BJ)": 3.1, "rev-vdW-DF2": 2.9, "RPBE": 2.43}, {"member": "none", "note": "Its own record lists a doubt.", "r²SCAN+rVV10": 2.46, "HSE06-D3(BJ)": 2.51, "rev-vdW-DF2": 1.99, "RPBE": 1.54}], "agreement": {"margin": 0.03, "all methods but RPBE": {"on_each_member's_sign": {"agree": 2, "disagree": 0}, "on_each_pair's_order": {"agree": 1, "disagree": 0}}, "all methods": {"on_each_member's_sign": {"agree": 2, "disagree": 0}, "on_each_pair's_order": {"agree": 1, "disagree": 0}}, "HSE06-D3(BJ) against r²SCAN+rVV10": {"on_each_member's_sign": {"agree": 2, "disagree": 0}, "on_each_pair's_order": {"agree": 1, "disagree": 0}, "mean_difference": 0.09, "mean_absolute_difference_as_percent_of_the_mean_size": 3.3, "mean_absolute_difference_in_changes_between_members_as_percent_of_their_mean_size": 15.7}, "rev-vdW-DF2 against r²SCAN+rVV10": {"on_each_member's_sign": {"agree": 2, "disagree": 0}, "on_each_pair's_order": {"agree": 1, "disagree": 0}, "mean_difference": -0.27, "mean_absolute_difference_as_percent_of_the_mean_size": 9.9, "mean_absolute_difference_in_changes_between_members_as_percent_of_their_mean_size": 78.4}, "RPBE against r²SCAN+rVV10": {"on_each_member's_sign": {"agree": 2, "disagree": 0}, "on_each_pair's_order": {"agree": 1, "disagree": 0}, "mean_difference": -0.73, "mean_absolute_difference_as_percent_of_the_mean_size": 26.9, "mean_absolute_difference_in_changes_between_members_as_percent_of_their_mean_size": 74.5}}}]}